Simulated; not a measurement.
{"step": "H2* → 2 H*", "covered_by": "Me-amd*, 4 in the cell, or 2.5 a nm²", "abbreviations": {"Me-amd": "N,N'-dimethylacetamidinate, C4H9N2"}, "face": "Ir(111)", "about": "Part of a network of reactions for the thermal atomic layer deposition of Ir on itself. The slab was cut from the crystal at rev-vdW-DF2's lattice (a = 3.859 Å), and is 11.1 Å thick, with its lowest 67% of atoms held. In rev-vdW-DF2's tests of this slab with Cl, CO and an adatom, a finer k-mesh than the energies' moved an energy of adsorption by up to 0.02 eV (1.0%), a wider cell (where the site was the same) by 0.05 eV (2.3%), and more held layers by 0.06 eV (2.9%), where the percentages are of those energies' mean size.", "method": "Plane-wave PAW DFT in our DFT code. rev-vdW-DF2 made the structures and vibrations, from starts that learned potentials proposed, and r²SCAN+rVV10, optB88-vdW and RPBE are single points on those structures. optB88-vdW is close kin to rev-vdW-DF2, so their agreement shows little. RPBE has no dispersion, so it binds large fragments too weakly, to the slab and to each other. A star marks what is adsorbed. Energies are electronic, with no zero-point energy unless they say so. PET-MAD ran with D3 dispersion. The slab is Ir150, with its lowest 100 atoms held, in a cell of 1.61 nm² by 30 Å, with a dipole correction. Its k-mesh is 2×2 shifted for structures and 3×3 shifted for energies, which are extrapolated from a Gaussian smearing of 0.2 eV. Each energy had a search for lower electronic states. rev-vdW-DF2's also tested for a magnet, and the other methods have spin only where it found one. In a bond or a structure the slab's atoms are marked (s) and the layer's (l), and z is from the slab's highest atom under the layer alone. Atoms count as bonded within 1.22 times the sum of their covalent radii plus 0.1 Å, and hollows of different stacking aren't told apart. Wavenumbers are with the slab held still, so by the reduced mass the stretch of a bond to one of its atoms is too low, by up to about half where that atom is much the lighter. The layer is held still too, so the stretch of a heavy atom's bond to one of its light atoms can be several times too low. The layer's copies are spectators, and whatever the equation names is added to them. Every structure has that same count, which stay whole on the slab but are arranged anew, and its energy is taken against the layer alone, as its own search arranged it, which needn't be the lowest way. What is added can squeeze the spectators into the rest of a small cell, which can cost more than on a wide face at this coverage. Only a metal atom that is added, bare or in a complex, may bond to spectators, and not if one of its ligands is their like. Any other bond to one counts as another species, and so as another step. Whether such a layer would form, or last at a process's temperature, isn't tested here. Each reactant and product is at its lowest found, in a cell of its own with the whole layer. But H2* was sought by landing the free molecule, so a lower form may lie behind a barrier. A path may pass through such a form, and the values still count from the given one.", "the_layer_alone_in_rev-vdW-DF2": {"copies_by_their_bonds": {"N to 1 Ir (×2)": 4}}, "search": "The learned potential PET-MAD began 18 scans and 40 guesses with the bonds half made, tried tops in 80 further arrangements of the spectators, and refined the lowest. DFT tried 3 of its lowest paths, and a lower one may exist. Moves between sites, of the spectators too, are taken to be faster than the step.", "known_errors": ["Against 15 barriers of small molecules on Ru, Rh, Ir and NiAl, derived from measurements (three are those of functionals that match molecular beams, one of them RPBE), the mean absolute error was 0.41 eV (46% of the mean size) in rev-vdW-DF2, 0.50 (55%) in r²SCAN+rVV10, 0.35 (39%) in optB88-vdW and 0.16 (18%) in RPBE. On average rev-vdW-DF2 put the 7 from the gas 0.56 eV (77%) too low, the 5 splittings on the surface 0.29 eV (31%) too low and the 3 recombinations 0.28 eV (22%) too high. In rev-vdW-DF2, 29 differences between them of over 0.2 eV (0.87 on average) were 58% off, and 86% had the right sign. So rev-vdW-DF2 missed our pass mark (0.2 eV and 25%, with differences under 50% off and 85% right in sign). RPBE met it. Trends between faces are barely tested. No measured case had a halogen, a precursor or a large ligand, or was on Mo or a silicide.", "That check is of clean faces. Among spectators only two values were checked, water's binding among O on Ru and CO's barrier to burning among O on Rh (with 0.44 of a layer, against the measured 0.5), and the mean absolute error was 0.18 eV (20% of the mean size) in rev-vdW-DF2, 0.33 (37%) in r²SCAN+rVV10, 0.18 (21%) in optB88-vdW and 0.27 (30%) in RPBE. These are too few for a pass.", "A lower arrangement may exist. A fragment that is no step's reactant has seldom had such a start.", "Of 161 random states and tops on covered faces, a search twice as long from another seed found one lower by over 0.1 eV for 29 (18%), by 1.12 eV at most, and only a higher one for 25. It found one for 1 of the 2 that had none.", "In 14 random cases with no spin in the narrower cells, VASP's r²SCAN+rVV10 gave the saddles' heights over their two ends within 0.008 eV of this program's on average (1.0% of their mean size), and 0.04 eV at worst."], "outcome": "The top is a saddle that was converged on DFT's forces, with a negative curvature along its mode. DFT relaxations from its two sides gave the structures before and after it. Those could stop at 0.05 eV/Å, so either may be a shelf and no true minimum. The saddle's mode hardly changes the reacting H–H distance, so it's mainly another motion, such as a turn, a slide or an approach to the slab.", "top_above_the_reactants_eV": {"covered": {"rev-vdW-DF2": 0.23, "r²SCAN+rVV10": 0.2, "optB88-vdW": 0.26, "RPBE": 0.15, "range": "0.11 eV, 52% of their mean size (0.06 eV without RPBE)"}, "clean": {"rev-vdW-DF2": 0.06, "r²SCAN+rVV10": 0.0, "optB88-vdW": 0.07, "RPBE": 0.16}}, "top_above_the_free_molecule_eV": {"covered": {"rev-vdW-DF2": 0.13, "r²SCAN+rVV10": 0.1, "optB88-vdW": 0.13, "RPBE": 0.2, "range": "0.10 eV, 71% of their mean size (0.03 eV without RPBE)", "signs": "agree"}, "clean": {"rev-vdW-DF2": 0.01, "r²SCAN+rVV10": -0.06, "optB88-vdW": 0.01, "RPBE": 0.18}}, "top_above_the_products_eV": {"covered": {"rev-vdW-DF2": 1.11, "r²SCAN+rVV10": 1.33, "optB88-vdW": 1.04, "RPBE": 0.77, "range": "0.56 eV, 53% of their mean size (0.29 eV without RPBE)"}, "clean": {"rev-vdW-DF2": 1.01, "r²SCAN+rVV10": 1.19, "optB88-vdW": 0.95, "RPBE": 0.93}}, "reaction_energy_eV": {"covered": {"rev-vdW-DF2": -0.87, "r²SCAN+rVV10": -1.13, "optB88-vdW": -0.78, "RPBE": -0.62, "range": "0.51 eV, 60% of their mean size (0.35 eV without RPBE)", "signs": "agree"}, "clean": {"rev-vdW-DF2": -0.96, "r²SCAN+rVV10": -1.18, "optB88-vdW": -0.88, "RPBE": -0.77}}, "rise_of_the_top_from_the_clean_face_eV": {"rev-vdW-DF2": 0.12, "r²SCAN+rVV10": 0.16, "optB88-vdW": 0.12, "RPBE": 0.02, "range": "0.14 eV, 133% of their mean size (0.04 eV without RPBE)", "signs": "too near zero to tell"}, "rates": {"about": "By transition-state theory, at kT/h over the highest in free energy of the top and the two sides, with no tunnelling, diffusion or count of equivalent paths. Where two fragments meet, a constant is per site, and is to be multiplied by both coverages. The adsorbate's atoms vibrate harmonically on a rigid slab, with imaginary modes and those under 50 cm⁻¹ raised to that, which understates the entropy of what is loosely bound. They leave out the layer's own vibrations and the entropy of its arrangements.", "°C": [200, 300, 400], "forward": {"rev-vdW-DF2_zero_point_change_to_the_top_eV": -0.01, "rev-vdW-DF2_prefactor_over_the_top_at_300_°C_per_s": "1.8e+12", "log10_rate_constant_per_s": {"rev-vdW-DF2": [9.9, 10.3, 10.6], "r²SCAN+rVV10": [10.3, 10.6, 10.9], "optB88-vdW": [9.6, 10.1, 10.4], "RPBE": [10.8, 11.0, 11.2], "range": [1.2, 0.9, 0.8], "range_without_RPBE": [0.7, 0.5, 0.5]}}, "backward": {"rev-vdW-DF2_zero_point_change_to_the_top_eV": -0.07, "rev-vdW-DF2_prefactor_over_the_top_at_300_°C_per_s": "5.2e+13", "log10_rate_constant_per_s": {"rev-vdW-DF2": [2.5, 4.6, 6.1], "r²SCAN+rVV10": [0.2, 2.7, 4.4], "optB88-vdW": [3.2, 5.2, 6.6], "RPBE": [6.1, 7.5, 8.6], "range": [5.9, 4.8, 4.2], "range_without_RPBE": [3.0, 2.5, 2.2]}}, "from_the_gas": {"about": "Of an ideal gas that is trapped at every collision, and then either leaves or takes this step, on 15 sites a nm². It assumes a free way to where the path begins, which may be a ready hole in the layer, so the real chance may be orders of magnitude lower.", "collisions_per_site_and_s_at_10_Pa": [57000.0, 52000.0, 48000.0], "log10_chance_per_collision_if_the_way_in_is_free": {"rev-vdW-DF2": [-2.6, -2.3, -2.0], "r²SCAN+rVV10": [-2.3, -2.0, -1.7], "optB88-vdW": [-2.6, -2.2, -1.9], "RPBE": [-3.3, -2.8, -2.4], "range": [1.0, 0.8, 0.7], "range_without_RPBE": [0.3, 0.3, 0.3]}}}, "in_rev-vdW-DF2": {"apart": {"H2*": "it lies clear of the slab", "H*": "H to 1 Ir"}, "along_the_path": {"before": {"eV_against_the_top_on_the_structures_mesh": -0.21, "parting_H1–H2_Å": 0.76, "bonded": "it lies clear of the slab"}, "top": {"eV_against_the_top_on_the_structures_mesh": 0.0, "parting_H1–H2_Å": 0.78, "bonded": "no bond to the slab"}, "after": {"eV_against_the_top_on_the_structures_mesh": -0.78, "parting_H1–H2_Å": 2.0, "bonded": "H to 1 Ir; H to 2 Ir"}}, "at_the_top": {"bonds_to_the_slab_Å": "none, and the nearest contact is 2.25 Å", "own_bonds_Å": {"H1–H2": 0.78}, "bader_charge_e": -0.0, "bader_charges_e": {"H1": -0.01, "H2": 0.01}, "work_function_eV": {"the_layer_alone": 3.1, "with_it": 3.04}, "wavenumbers_cm-1": "413i 159 230 388 391 3883", "to_the_nearest_spectators_Å": ["H1–C(l) 2.56", "H1–H(l) 2.63", "H2–H(l) 3.73"], "structure_Å": "H1 0.00 0.00 2.27; H2 -0.09 -0.75 2.09; C(l) -2.32 0.99 2.70; H(l) 2.07 1.62 2.25; H(l) -1.59 -4.00 3.14"}}, "notes": ["Some of the clean face's values are from a cell of another width.", "On the clean face, the saddle's mode hardly changes the reacting H–H distance, so it's mainly another motion, such as a turn, a slide or an approach to the slab."], "doubts": ["Some of these results are doubtful; see the notes after them."], "notes_on_the_results": {"doubts": ["The clean face's top has a second imaginary mode, of 129i cm⁻¹, so a lower structure may lie near."]}, "run_times": ["a search for a fragment's layers with the learned potential PET-MAD (270 atoms): 10,262 s on 16 vCPUs (AMD EPYC).", "anneals by molecular dynamics, and relaxations with a learned potential, and not DFT (210 atoms): 48 s on one shared H100.", "relaxations with a learned potential, and not DFT (210 atoms): 1 s on one shared H100.", "rev-vdW-DF2 relaxation of a slab in our DFT code, 4 runs (210 atoms): 426 to 557 s each on 16 vCPUs (AMD EPYC).", "rev-vdW-DF2 single point on a slab in our DFT code, with a search for lower electronic states, 2 runs (210 to 212 atoms): 1,086 to 2,116 s each on 32 vCPUs (Intel Xeon).", "a search for a fragment's poses with the learned potential PET-MAD (152 atoms): 260 s on 16 vCPUs (AMD EPYC).", "a search for a step's saddles with the learned potential PET-MAD, 2 runs (152 to 212 atoms): 2,385 to 4,114 s each on 16 vCPUs (AMD EPYC, Intel Xeon).", "a search for a fragment's poses among spectators with the learned potential PET-MAD (212 atoms): 1,315 s on 16 vCPUs (Intel Xeon).", "rev-vdW-DF2 search for a saddle and its ends in our DFT code, with the learned potential PET-MAD choosing the steps (212 atoms): 5,124 s on 16 vCPUs (Intel Xeon).", "r²SCAN+rVV10 single point on a slab in our DFT code, with a search for lower electronic states, 2 runs (210 to 212 atoms): 612 to 722 s each on 32 vCPUs (Intel Xeon).", "optB88-vdW single point on a slab in our DFT code, with a search for lower electronic states, 2 runs (210 to 212 atoms): 138 to 194 s each on 32 vCPUs (AMD EPYC, Intel Xeon).", "RPBE single point on a slab in our DFT code, with a search for lower electronic states, 2 runs (210 to 212 atoms): 145 to 217 s each on 32 vCPUs (Intel Xeon).", "rev-vdW-DF2 single point on a slab in our DFT code, with a search for lower electronic states (210 atoms): 254 s on 16 vCPUs (Intel Xeon).", "rev-vdW-DF2 force constants of an adsorbate by finite differences in our DFT code (212 atoms): 752 s on 16 vCPUs (AMD EPYC)."]}